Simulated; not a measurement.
{"formula": "USiO4", "space_group": "I4_1/amd", "property": "band gap", "method": {"name": "HSE06, without phonons or spin–orbit coupling", "program": "dft", "known_error": "We have no test on such magnets, and in our tests on four magnetic dioxides of actinides HSE06 missed the measured gap by 0.3 eV on average."}, "notes": ["HSE06's band edges were sought on its k-mesh, at points where the ground state's bands lie at or near their edges, and where its own levels pointed to a narrower gap. So a place that symmetry doesn't fix is usually taken from those bands, and is only rough.", "Spin–orbit coupling, which is left out, splits a partly filled f shell, and may change this gap markedly.", "Coordinates of k are in the reciprocal axes of the conventional cell.", "The remaining notes are on the crystal's structure and ground state.", "The ground state's moments on uranium are the spins alone, without the orbital moments that spin–orbit coupling brings. The real moments on uranium, and their order, may be quite different, or they may vanish.", "r²SCAN+U can choose the wrong magnetic order, or give one to a crystal that really has none."], "structure": {"origin_choice": 2, "cell": {"a": 6.989, "c": 6.286}, "sites": [["U", "4a", 0, 0.75, 0.125], ["Si", "4b", 0, 0.25, 0.375], ["O", "16h", 0, 0.0698, 0.209]], "relaxed_in": "r²SCAN+U (U = 1 eV on uranium)", "starting_structure": "a measured one from the Crystallography Open Database"}, "values": {"band_gap_eV": 3.15, "gap_type": "indirect", "valence_top_at": "zone-boundary point k = (0.5, 0.5, 0)", "conduction_bottom_at": "near k = (0.58, 0, 0.15)", "least_direct_gap_eV": 3.2, "least_direct_gap_at": "zone-boundary point k = (0.5, 0.5, 0)", "band_gap_with_spin_orbit_eV": null, "sizes_of_the_largest_moments_within_atomic_spheres_μB": {"U": 1.7}}, "ground_state": {"method": "r²SCAN+U", "program": "dft", "energy_above_hull_meV_per_atom": 0, "band_gap_eV": 1.68, "band_gap_with_spin_orbit_eV": 1.48, "magnetic_order": "antiferromagnetic"}, "notes_on_the_results": {"notes": ["HSE06 with spin–orbit coupling isn't set up here for magnets. The change that the coupling makes in r²SCAN+U would leave a gap of 2.95 eV, but what it does to this partly filled shell there needn't hold in HSE06."]}, "run_times": {"this_property": ["HSE06 single point with band energies, 2 runs (12 atoms, 45 k-points, spin-polarised): 3.7 min (bands at 7 k-points) and 7.1 min (bands at 5 k-points) on 16 vCPUs (AMD EPYC).", "PBEsol+U single point, 3 runs (12 atoms, 3×3×3 k-mesh, spin-polarised): 7 to 27 s each on 4 vCPUs (AMD EPYC), summing to 44 s.", "PBEsol+U search for the lowest filling of the orbitals (12 atoms, 3×3×3 k-mesh, spin-polarised, light settings): 34 s on 4 vCPUs (AMD EPYC).", "Together these used 3.0 vCPU-hours."]}}